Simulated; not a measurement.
{"formula": "K3PrBi2Se6", "space_group": "C2/m", "property": "refractive index and optical absorption", "method": {"name": "r²SCAN+rVV10 by independent particles, moved to HSE06's gap, without excitons, local fields, phonons or spin–orbit coupling", "program": "Our DFT code (and our DFT code for the ground state's spin–orbit coupling)", "known_error": "We have no test with 4f electrons held in the core, and in our tests on 54 other crystals with direct gaps over 1.2 eV, it missed the refractive index measured below the gap by 3% on average."}, "notes": ["If p, d or f levels of Bi form a band edge, spin–orbit coupling mixes them, which can brighten a weak or forbidden transition, though not one that parity forbids. The 4f electrons of Pr are held in the core, so every transition from or to them is missing, and the real crystal can absorb light below these onsets.", "The onsets share the error of HSE06's gap. In our tests on 56 compounds of Tl, Pb or Bi, HSE06 without spin–orbit coupling missed the measured gap by 0.5 eV on average, and was usually too wide.", "Coordinates of k are in the reciprocal axes of the conventional cell.", "The remaining notes are on the crystal's structure and ground state.", "Pr is calculated as trivalent, with its 4f electrons held in the core, so their moment and levels are left out. Its PAW file is pslibrary's, regenerated with an added f projector that was set by agreement with VASP.", "Without spin–orbit coupling, the gap in r²SCAN+rVV10 of a compound of Pb, Bi or Po can be far wider than the real one, as it is in PbTe and Bi₂Te₃.", "With spin–orbit coupling a gap in r²SCAN+rVV10 is usually too narrow, so it needn't be nearer the real one than the gap without."], "structure": {"cell": {"a": 7.435, "b": 12.881, "c": 7.991, "beta": 108.07}, "sites": [["K", "2a", 0, 0, 0], ["K", "4g", 0, 0.3329, 0], ["Pr", "2d", 0, 0.5, 0.5], ["Bi", "4h", 0, 0.1667, 0.5], ["Se", "4i", 0.235, 0, 0.7159], ["Se", "8j", 0.2403, 0.3315, 0.7156]], "relaxed_in": "r²SCAN+rVV10", "starting_structure": "a calculated one from the Alexandria database"}, "values": {"refractive_index_at_long_wavelengths": 2.71, "electronic_permittivity": 7.35, "refractive_index_at_589_nm": 3.03, "refractive_index_at_589_nm_by_polarisation": {"perpendicular to the ab plane": 2.78, "along b": 3.16, "along a": 3.16}, "birefringence_at_long_wavelengths": 0.244, "birefringence_at_589_nm": 0.384, "abbe_number": null, "onset_of_direct_absorption_at_1_per_μm_eV": 2.99, "onset_above_band_gap_eV": 0.36, "onset_of_direct_absorption_at_10_per_μm_eV": 3.05, "direct_absorption_at_589_nm_per_μm": 0, "efficiency_of_an_ideal_solar_cell_0.5_μm_thick_by_direct_absorption_percent": 4.5}, "ground_state": {"method": "r²SCAN+rVV10", "program": "Our DFT code, and our DFT code for spin–orbit coupling", "energy_above_hull_meV_per_atom": 1, "magnetic_order_without_4f_moments": "none"}, "notes_on_the_results": {"notes": ["Every transition is moved up by 0.29 eV, which makes the least direct gap 2.70 eV, as in HSE06. The band gap in HSE06 is 2.63 eV, and without phonons nothing is absorbed between the two.", "The transition across r²SCAN+rVV10's least direct gap, at the zone-boundary point k = (0, 0, 0.5), is forbidden or nearly so: its Kane energy 2|p|²/m is under 0.01 eV. The first transition at that point whose mean Kane energy is 1 eV or more lies 0.62 eV higher.", "The polarisations' onsets lie close together: their spread, from where one reaches 1 per μm to where all do, is 0.01 eV.", "Up to 10 eV, the mean ε₂, smoothed by 0.1 eV, has peaks of 16 at 3.7 eV and 7.4 at 6.5 eV.", "The mean index rises by 0.3394 from 656 to 486 nm, for an Abbe number of 6.0, which doesn't count, since the crystal absorbs at or near those wavelengths.", "The mean indices, the absorption, its onsets and the efficiency are from n and k averaged over the three principal polarisations, whose permittivities are the eigenvalues of the complex tensor. The electronic permittivity is the mean of those eigenvalues in the static limit, and so needn't be the mean index squared.", "Sunlight (AM1.5G) offers 4.7 mA/cm² above the band gap of 2.63 eV, of which a film 500 nm thick on a mirror, with no reflection at its front, absorbs 2.1 by direct transitions. With only the radiative loss of a perfect absorber with that gap, a film's efficiency would be 4.5%.", "Spin–orbit coupling, which is left out, narrows the least direct gap by an estimated 0.60 eV, and may move the onsets by as much. The absorption at 589 nm could then be much stronger. A solar cell's efficiency could be far from this one. That estimate is from r²SCAN's gaps with and without the coupling, in our DFT code.", "The remaining notes are on the crystal's structure and ground state.", "The earlier builds can't add it with PAW files that hold 4f electrons in the core. The two runs' gaps are 1.73 eV with the coupling and 2.34 eV without it, and the gap that is given adds that change to the ground state's own."]}, "run_times": {"this_property": ["Our DFT code, HSE06 single point with band energies (12 atoms, 3×3×3 k-mesh, bands at 6 k-points): 3.5 min on 16 vCPUs (Intel Xeon).", "Our DFT code, r²SCAN+rVV10 single point with independent-particle optics (12 atoms, 48 k-points, 151 bands, k·p interpolation between the k-points): 2.2 min on 4 vCPUs (Intel Xeon).", "Our DFT code, r²SCAN+rVV10 single point with independent-particle optics (12 atoms, 48 k-points, 1 k-point for the optics, 29 empty bands): 46 s on 4 vCPUs (Intel Xeon).", "Together these used 67 vCPU-minutes."]}}